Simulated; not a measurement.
{"formula": "C8H20AuClN4O2", "space_group": "C2/c", "property": "refractive index and optical absorption", "method": {"name": "r²SCAN+rVV10 by independent particles, moved to HSE06's gap, without excitons, local fields, phonons or spin–orbit coupling", "program": "dft", "known_error": "In our tests on three crystals of molecules or rare-gas atoms the refractive index was 6 to 9% too high, partly because their relaxed cells are denser than the measured ones."}, "notes": ["Local fields, which are strong in a molecule or a molecular ion, would lower the index most along its bonds, and can halve the birefringence, though they hardly changed a carbonate's. If p, d or f levels of Au form a band edge, spin–orbit coupling mixes them, which can brighten a weak or forbidden transition, though not one that parity forbids.", "The onsets rest on HSE06's gap, which is too narrow in such crystals, and leave out excitons, which lower a real edge and so take back much of that error, or reverse it. In our two tests, that gap lay 0.3 and 0.4 eV above the measured edge of absorption.", "Coordinates of k are in the reciprocal axes of the conventional cell.", "The remaining notes are on the crystal's structure and ground state.", "In a crystal of molecules, the gap in r²SCAN+rVV10 was typically 35 to 45% narrower than by G₀W₀ in our tests."], "caution": "Some of these results are doubtful; see the notes after them.", "values": {"refractive_index_at_long_wavelengths": 1.7, "electronic_permittivity": 2.9, "refractive_index_at_589_nm": 1.73, "refractive_index_at_589_nm_by_polarisation": {"perpendicular to the bc plane": 1.68, "along b": 1.72, "along c": 1.8}, "birefringence_at_long_wavelengths": 0.109, "birefringence_at_589_nm": 0.12, "abbe_number": 36, "onset_of_direct_absorption_at_1_per_μm_eV": 4.89, "onset_above_band_gap_eV": 0.05, "onset_of_direct_absorption_at_10_per_μm_eV": 4.98, "direct_absorption_at_589_nm_per_μm": 0, "efficiency_of_an_ideal_solar_cell_0.5_μm_thick_by_direct_absorption_percent": 0.0}, "structure": {"cell": {"a": 12.47, "b": 6.729, "c": 15.918, "beta": 108.31}, "sites": [["N", "8f", 0.113, 0.3479, 0.453], ["N", "8f", 0.1207, 0.3555, 0.597], ["H", "8f", 0.0202, 0.2028, 0.6582], ["H", "8f", 0.0779, 0.2896, 0.3915], ["H", "8f", 0.0942, 0.41, 0.7171], ["H", "8f", 0.1256, 0.0056, 0.8031], ["H", "8f", 0.1307, 0.3471, 0.9847], ["H", "8f", 0.1768, 0.4707, 0.6081], ["H", "8f", 0.1742, 0.4219, 0.8938], ["H", "8f", 0.1938, 0.0098, 0.6894], ["H", "8f", 0.2222, 0.2824, 0.2618], ["H", "8f", 0.26, 0.4777, 1.0032], ["Au", "4a", 0, 0, 0], ["C", "8f", 0.0855, 0.2642, 0.5191], ["C", "8f", 0.1007, 0.2822, 0.6765], ["C", "8f", 0.1729, 0.4651, 0.9594], ["C", "8f", 0.1961, 0.1459, 0.7282], ["O", "8f", 0.1878, 0.1011, 0.8132], ["Cl", "4e", 0, 0.2119, 0.25]], "relaxed_in": "r²SCAN+rVV10", "starting_structure": "a measured one from the Crystallography Open Database"}, "ground_state": {"method": "r²SCAN+rVV10", "program": "dft", "energy_above_hull_meV_per_atom": 162, "magnetic_order": "none"}, "notes_on_the_results": {"notes": ["Every transition is moved up by 0.95 eV, which makes the least direct gap 4.89 eV, as in HSE06. The band gap in HSE06 is 4.84 eV, and without phonons nothing is absorbed between the two.", "The transition across r²SCAN+rVV10's least direct gap, at a point near k = (0.83, 0.39, −0.4), is weak: its Kane energy 2|p|²/m is 0.07 eV, as a mean over polarisations. The first transition at that point whose mean Kane energy is 1 eV or more lies 0.25 eV higher. But absorption is strong just above that gap, so the transition across the least direct gap doesn't describe the edge.", "Up to 12 eV, the mean ε₂, smoothed by 0.1 eV, has peaks of 1.2 at 5.2 eV, 3.4 at 6.8 eV and 2.2 at 9.5 eV.", "Spin–orbit coupling, which is left out, narrows the least direct gap by 0.08 eV, and may move the onsets by as much."]}, "run_times": {"this_property": ["HSE06 single point with band energies (72 atoms, 9 k-points, bands at 8 k-points): 57 s on 16 vCPUs (Intel Xeon).", "r²SCAN+rVV10 single point with independent-particle optics (72 atoms, 36 k-points, 18-point k-mesh for the optics, 272 bands, k·p interpolation between the k-points): 71 s on 16 vCPUs (Intel Xeon).", "r²SCAN+rVV10 single point with independent-particle optics (72 atoms, 36 k-points, 1 k-point for the optics, 105 empty bands): 42 s on 16 vCPUs (Intel Xeon).", "Together these used 45 vCPU-minutes."]}}